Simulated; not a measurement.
{"formula": "PaN", "space_group": "Fm-3m", "property": "surface energy and work function", "of": {"face": "(1 1 0)", "termination": "half a plane of PaN, with PaN at 1.75 Å beneath it as cut"}, "method": {"name": "r²SCAN on a slab", "program": "dft", "known_error": "In our r²SCAN tests, work functions were 0.2 eV too low on average and up to 0.7 (37 faces of 16 crystals), and five elements' mean surface energies within 21% of measurement; compounds' are untested."}, "notes": ["The slab has no spin, so any moment that Pa would take up at the face is left out.", "The surface stress is rough: in our test on one face of a metal, it went from 0.8 to 1.9 N/m with the mesh and the thickness.", "The cut leaves half of one plane on each side, and a face that ends in a whole plane can have very different values.", "The cut breaks 40.5 Pa–Pa (3.50 Å) and 23.1 Pa–N (2.47 Å) bonds per nm², for the two new faces together.", "The slab is bare and stoichiometric. A learned potential (PET-OMat) chose its cut and starting positions, from which r²SCAN relaxed it. A reconstruction may have been missed, and no other thickness was tried.", "The values leave out spin–orbit coupling.", "The remaining notes are on the crystal's structure and ground state.", "Few compounds of Pa have been made, so a missing competing phase is likelier than usual.", "DFT can miss strong correlation in the 5f bands of protactinium, so the real states at the Fermi level may be quite different."], "caution": "Some of these results are doubtful; see the notes after them.", "values": {"surface_energy_J_per_m2": 2.46, "work_function_eV": 2.63, "tensile_surface_stress_averaged_over_directions_N_per_m": 2.7, "outer_atoms_move_out_from_slab_middle_A": {"Pa": -0.26, "N": -0.31}}, "structure": {"cell": {"a": 4.945}, "sites": [["Pa", "4a", 0, 0, 0], ["N", "4b", 0.5, 0.5, 0.5]], "relaxed_in": "r²SCAN", "starting_structure": "a calculated one from the Materials Project", "slab": {"atoms": 36, "thickness_A": 15.7, "surface_cell": {"a": 4.95, "b": 6.99, "gamma": 90.0}}}, "ground_state": {"method": "r²SCAN", "program": "dft", "energy_above_hull_meV_per_atom": 0, "magnetic_order": "none"}, "notes_on_the_results": {"notes": ["Those differ slightly, which adds to the error of any difference between the runs, and can by itself fail a check.", "Another cut of this face gives 2.38 J/m²."]}, "run_times": {"this_property": ["The learned potential PET-OMat, first guess at the structure, which DFT may not use (2 atoms): 9 s on 4 vCPUs (AMD EPYC).", "The learned potential PET-OMat, screening and relaxations of candidate slabs, 3 runs (at most 112 atoms): from 18 s (1 face) to 33 s (7 faces) on 16 vCPUs (Intel Xeon), summing to 73 s.", "r²SCAN relaxation in a fixed cell, 2 runs (121 k-points, cell with vacuum): 34 s (10 atoms, 4 steps) and 41 s (12 atoms, 5 steps) on 16 vCPUs (AMD EPYC).", "r²SCAN single point, 4 runs: from 21 s (2 atoms, 5,888 k-points) to 64 s (10 atoms, 256 k-points, cell with vacuum) on 4 vCPUs (AMD EPYC), summing to 2.7 min.", "r²SCAN relaxation in a fixed cell, 3 runs (cell with vacuum, 5 steps): from 21 s (18 atoms, 88 k-points) to 1.8 min (36 atoms, 48 k-points) on 16 vCPUs (AMD EPYC), summing to 2.6 min.", "r²SCAN single point, 3 runs (cell with vacuum): from 19 s (18 atoms, 176 k-points) to 72 s (36 atoms, 88 k-points) on 16 vCPUs (AMD EPYC), summing to 1.9 min.", "r²SCAN single point, 3 runs: from 37 s (2 atoms, 6,688 k-points) to 62 s (4 atoms, 3,344 k-points) on 4 vCPUs (AMD EPYC), summing to 2.5 min.", "Together these used 2.2 vCPU-hours.", "These runs were for 5 cuts of its faces together."]}}